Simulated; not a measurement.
{"formula": "Ac2Pt3GaSi4", "space_group": "P-4m2", "property": "plasma frequency and Fermi velocity", "method": {"name": "r²SCAN", "program": "The DFT code and BoltzTraP2 26.3.1", "known_error": "In our tests on 28 metals, its plasma frequencies missed the measured ones by 13% in the median and were mostly too high, most of all in the magnets Fe and FeSn, at 1.7 and 2.6 times the measured."}, "notes": ["BoltzTraP2 interpolated the bands from 1768 irreducible k-points. The sums over the Fermi surface are at 300 K, without spin–orbit coupling. The plasma frequency is Drude's, unscreened. All electrons are taken to have one mean free path λ, which isn't calculated. Correlations that make electrons heavier are left out."], "values": {"plasma_frequency_eV": 4.38, "rms_fermi_velocity_1e5_m_per_s": 6.58, "resistivity_times_mean_free_path_1e-16_ohm_m2": 17.7, "lowest_plasma_frequency_eV": 2.14, "highest_plasma_frequency_eV": 5.15, "resistivity_times_mean_free_path_along_best_axis_1e-16_ohm_m2": 13.0, "resistivity_times_mean_free_path_along_worst_axis_1e-16_ohm_m2": 64.9}, "structure": {"cell": {"a": 4.377, "c": 10.084}, "sites": [["Ac", "2g", 0, 0.5, 0.2529], ["Pt", "1a", 0, 0, 0], ["Pt", "2g", 0, 0.5, 0.6154], ["Ga", "1b", 0.5, 0.5, 0], ["Si", "1c", 0.5, 0.5, 0.5], ["Si", "1d", 0, 0, 0.5], ["Si", "2g", 0, 0.5, 0.8653]], "relaxed_in": "r²SCAN", "starting_structure": "a calculated one from the Alexandria database"}, "ground_state": {"method": "r²SCAN", "program": "dft", "energy_above_hull_meV_per_atom": 0, "magnetic_order": "none"}, "notes_on_the_results": {"notes": ["The plasma frequency is 5.15 eV in the ab plane and 2.14 along c, with a root mean square of 4.38. On their own k-mesh, these sums have 0.33 states per eV and atom at the Fermi level.", "The resistivity times λ is 13.0 × 10⁻¹⁶ Ω m² in the ab plane and 64.9 along c, with a harmonic mean of 17.7."]}, "run_times": {"this_property": ["r²SCAN single point with band energies (10 atoms, 256 k-points, bands at 50 k-points): 55 s on 4 vCPUs (Intel Xeon).", "r²SCAN single point with band energies, 9 runs (10 atoms, 256 k-points): from 17 s (bands at 320 k-points) to 2.1 min (bands at 884 k-points) on 16 vCPUs, summing to 7.2 min.", "BoltzTraP2, band interpolation and Boltzmann transport, 5 runs (10 atoms, 5 bands): from 5 s (50 irreducible k-points) to 23 s (1,768 irreducible k-points) on 4 vCPUs (AMD EPYC), summing to 52 s.", "Together these used 2.0 vCPU-hours."]}}